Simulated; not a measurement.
{"formula": "Lu5Y11O24", "space_group": "P1", "property": "Pockels effect", "method": {"name": "r²SCAN perturbation theory for χ⁽²⁾, the Raman tensors, the Born charges and the vibrations at Γ, in a clamped cell at 0 K and at low optical frequency", "program": "The DFT code, with our own scripts for combining those by Veithen, Gonze and Ghosez's formula", "known_error": "In our tests on ten bulk crystals with gaps over 1.5 eV in r²SCAN, a main entry was typically 16% from the measured one and 0.6 to 1.3 times it, but three or four times off against films of AlN and GaN, and other entries were rougher."}, "notes": ["r is in Voigt's notation, with x along a and y in the plane of a and b. Symmetry gives the entries that aren't listed, and all change sign in the inverted crystal.", "Each largest value is over all polarisations of the light and directions of the field. The field's sense, which isn't given, is the one that makes r positive, and its parts' signs follow that.", "A field E changes the refractive index n by −n³rE/2.", "The electrons' and the ions' parts are given for the six largest entries only.", "The remaining notes are on the crystal's structure and ground state.", "The gap in r²SCAN is typically 20 to 30% too narrow, by our tests."], "values": {"largest_r_pm_per_V": 0.15, "largest_n3r_pm_per_V": 1.12, "largest_n3r_over_the_permittivity_along_the_field_pm_per_V": 0.09, "of_the_largest_r": {"light_polarised": "at θ = 22° from z and φ = −121° from x", "field": "at θ = 74° from z and φ = −162° from x", "electrons_part_pm_per_V": 0.02, "ions_part_pm_per_V": 0.13, "clamped_permittivity_along_the_field": 12.8, "vibrations_that_give_most": [{"frequency_cm-1": 370, "part_pm_per_V": -0.09, "kinetic_energy": "89% on O"}]}, "r_pm_per_V": {"r31": -0.13, "r21": -0.09, "r32": -0.07, "r62": -0.06, "r53": -0.04, "r22": 0.04, "r11": -0.04, "r13": -0.03, "r43": -0.03, "r42": -0.03, "r12": 0.02, "r23": 0.02, "r41": 0.02, "r63": -0.02, "r61": -0.01, "r51": 0.01, "r33": 0.01, "r52": -0.01}, "electrons_parts_pm_per_V": {"r31": -0.02, "r21": -0.02, "r32": 0.0, "r62": -0.02, "r53": -0.02, "r22": 0.0}, "ions_parts_pm_per_V": {"r31": -0.11, "r21": -0.07, "r32": -0.07, "r62": -0.04, "r53": -0.02, "r22": 0.04}, "refractive_indices_for_light_polarised": {"at θ = 45° from z and φ = 19° from x": 1.944, "at θ = 66° from z and φ = −97° from x": 1.945, "at θ = 54° from z and φ = 154° from x": 1.947}}, "structure": {"cell": {"a": 9.115, "b": 9.115, "c": 9.115, "alpha": 109.45, "beta": 109.45, "gamma": 109.4}, "sites": [["Lu", "1a", 0, 0, 0], ["Lu", "1a", 0.0328, 0.2825, 0.8169], ["Lu", "1a", 0.2815, 0.8155, 0.0325], ["Lu", "1a", 0.4669, 0.7828, 0.7516], ["Lu", "1a", 0.5298, 0.2812, 0.3147], ["Y", "1a", 0.2167, 0.2501, 0.5328], ["Y", "1a", 0.2493, 0.5306, 0.283], ["Y", "1a", 0.2503, 0.0333, 0.7861], ["Y", "1a", 0.4978, 0.5647, 0.0641], ["Y", "1a", 0.4998, 0.0636, 0.5643], ["Y", "1a", 0.717, 0.7511, 0.5342], ["Y", "1a", 0.7473, 0.0324, 0.2807], ["Y", "1a", 0.7506, 0.5329, 0.7824], ["Y", "1a", 0.782, 0.3127, 0.0326], ["Y", "1a", 0.9677, 0.7827, 0.2491], ["Y", "1a", 0.9994, 0.5007, 0.5035], ["O", "1a", 0.0117, 0.2587, 0.0535], ["O", "1a", 0.0208, 0.5737, 0.2941], ["O", "1a", 0.0229, 0.763, 0.0204], ["O", "1a", 0.2082, 0.7625, 0.7557], ["O", "1a", 0.2177, 0.9899, 0.513], ["O", "1a", 0.2339, 0.5641, 0.0402], ["O", "1a", 0.2641, 0.5053, 0.5282], ["O", "1a", 0.2806, 0.0761, 0.058], ["O", "1a", 0.2895, 0.3028, 0.8152], ["O", "1a", 0.477, 0.486, 0.2706], ["O", "1a", 0.4789, 0.3035, 0.5402], ["O", "1a", 0.4873, 0.8014, 0.512], ["O", "1a", 0.5052, 0.0184, 0.3097], ["O", "1a", 0.5179, 0.7932, 0.0088], ["O", "1a", 0.5205, 0.0599, 0.8253], ["O", "1a", 0.7062, 0.52, 0.0094], ["O", "1a", 0.7186, 0.7767, 0.7992], ["O", "1a", 0.7342, 0.262, 0.2416], ["O", "1a", 0.7602, 0.8047, 0.3249], ["O", "1a", 0.7842, 0.2921, 0.7715], ["O", "1a", 0.7892, 0.5424, 0.5531], ["O", "1a", 0.9763, 0.27, 0.5562], ["O", "1a", 0.9788, 0.0036, 0.7436], ["O", "1a", 0.9885, 0.0451, 0.2478]], "relaxed_in": "r²SCAN", "starting_structure": "a guess, made by putting other elements into another crystal's structure, and relaxing or resizing it with learned potentials"}, "ground_state": {"method": "r²SCAN", "program": "dft", "energy_above_hull_meV_per_atom": 2, "magnetic_order": "none"}, "notes_on_the_results": {"notes": ["The electrons' response keeps r²SCAN's own gap, which is about 4.5 eV on its k-mesh, though a mesh can miss the band edges. The cell is clamped, as above its acoustic resonances, so the part that a piezoelectric strain adds is left out.", "The product n³r is largest for about the same light and field as r.", "The ratio of n³r to the clamped permittivity along the field is largest for about the same light and field as r."]}, "run_times": {"this_property": ["r²SCAN DFPT Raman tensors and χ⁽²⁾ with their ground state (40 atoms, 2×2×2 k-mesh, further k-points of its own for the field's response): 2.7 min on 16 vCPUs (AMD EPYC).", "r²SCAN DFPT Γ-point phonons, permittivity and Born charges with their ground state (40 atoms, 3×3×3 k-mesh, further k-points of its own for the field's response): 12 min on 16 vCPUs (Intel Xeon).", "Together these used 4.0 vCPU-hours."]}}